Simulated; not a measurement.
{"formula": "Fe2IrPd", "space_group": "P4/mmm", "property": "relaxed structure and formation energy", "method": {"name": "r²SCAN", "program": "dft", "known_error": "On magnetic metals in our tests, it missed measured formation enthalpies by 0.08 eV per atom and volumes by 2% on average. Its competing phases and elements may have used any of our builds. Put on one zero, their energies agreed within 0.13 meV per atom in nine of ten, but about one magnetic run in fifty ended in another state."}, "notes": ["A learned potential took the relaxation's first steps, and DFT finished it. No distortion of lower symmetry was looked for, except any that an order of spins or orbitals brings, so the crystal may be unstable against one.", "The values with spin–orbit coupling rest on a further run, with no atom moved and the spins started along c. All the others leave it out.", "The hull is built from a list of measured and predicted phases of these elements, in the same method. Most of those were relaxed by a learned potential and then loosely by DFT, which in a few left the potential's cell as it was.", "In our tests the cohesive energies of 22 transition metals missed by 0.4 eV per atom on average, and a compound carries its elements' errors in proportion.", "The states at the Fermi level are averaged over about 0.1 eV.", "The formation energy is relative to ferromagnetic bcc Fe, fcc Ir and fcc Pd (ferromagnetic in r²SCAN, unlike the real metal; the moments lower that metal by about 10 meV per Pd atom).", "Our list of phases has no other structure of this formula, so none was compared.", "r²SCAN puts the magnetic metals Cr, Fe and Co too low in energy beside many of their compounds, so one that has been made can seem unstable, most of all where that element is among its competing phases. In our tests, the formation energies of CoSb, Co₂P, Zr₂Co, HfCo₂, FeGe, FeSi and Cr₃Si lay about 0.1 to 0.2 eV per atom above measured ones, but those of Pt's alloys with Cr or Fe (CrPt₃, FePt, FePt₃ and Fe₃Pt) lay about as far below.", "r²SCAN can give a metal moments that are too large, or that the real one lacks, and can choose the wrong order."], "values": {"formation_energy_eV_per_atom": -0.163, "energy_above_hull_meV_per_atom": 13, "cohesive_energy_eV_per_atom": 5.3, "band_gap_eV": 0.0, "states_at_fermi_level_per_eV_per_atom": 0.65, "unenhanced_sommerfeld_coefficient_mJ_per_K2_per_mol_of_atoms": 1.52, "density_g_per_cm3": 12.56, "volume_Å3_per_atom": 13.56, "magnetic_order": "antiferromagnetic", "kind_of_order_is_decided_in_this_method": true, "net_moment_μB_per_formula_unit": 0.0, "formation_energy_with_spin_orbit_eV_per_atom": -0.16, "band_gap_with_spin_orbit_eV": 0.0, "states_at_fermi_level_with_spin_orbit_per_eV_per_atom": 0.65, "dimensions_of_bonding": 3, "is_polar": false, "nearest_neighbours_Å": {"Fe–Ir": 2.59, "Fe–Pd": 2.67}, "neighbours": {"Fe": "4 Ir at 2.59 Å, 4 Pd at 2.67 Å and 4 Fe at 2.79 Å [cuboctahedron]", "Ir": "8 Fe at 2.59 Å and 4 Ir at 2.79 Å [cuboctahedron]", "Pd": "8 Fe at 2.67 Å and 4 Pd at 2.79 Å [cuboctahedron]"}, "shortest_distances_of_other_pairs_Å": {"Ir–Pd": 3.48}, "lowest_mixture_of_other_formulas": [{"formula": "FeIr", "space_group": "Pm-3m", "share_of_atoms": 0.375, "formation_energy_eV_per_atom": -0.2, "structure_is_by_analogy": true}, {"formula": "FePd2", "space_group": "I4/mmm", "share_of_atoms": 0.375, "formation_energy_eV_per_atom": -0.161, "structure_is_from": "Alexandria"}, {"formula": "Fe3Ir", "space_group": "P4/mmm", "share_of_atoms": 0.25, "formation_energy_eV_per_atom": -0.164, "structure_is_by_analogy": true}], "energy_above_that_mixture_meV_per_atom": 13}, "structure": {"cell": {"a": 2.793, "c": 6.956}, "sites": [["Fe", "2g", 0, 0, 0.2414], ["Ir", "1c", 0.5, 0.5, 0], ["Pd", "1d", 0.5, 0.5, 0.5]], "relaxed_in": "r²SCAN", "before_relaxation": {"source": "a calculated one from the Alexandria database", "space_group": "P4/mmm", "cell": {"a": 2.71, "c": 7.409}, "sites": [["Fe", "2g", 0, 0, 0.2444], ["Ir", "1c", 0.5, 0.5, 0], ["Pd", "1d", 0.5, 0.5, 0.5]]}}, "run_times": {"relaxation_and_ground_state": ["The learned potential PET-OMat, first guess at the structure, which DFT may not use (4 atoms): 12 s on 4 vCPUs (AMD EPYC).", "r²SCAN single point, 18 runs: from 6 s (4 atoms, 243 k-points, spin-polarised) to 24 s (8 atoms, 810 k-points, spin-polarised) on 4 vCPUs (AMD EPYC), summing to 4.2 min.", "r²SCAN relaxation, 2 runs (4 atoms, 726 k-points, spin-polarised): 12 s (2 steps) and 25 s (8 steps) on 4 vCPUs (AMD EPYC).", "r²SCAN relaxation, 3 runs (spin-polarised): from 12 s (8 atoms, 384 k-points, 6 steps) to 20 s (8 atoms, 360 k-points, 8 steps) on 16 vCPUs (AMD EPYC), summing to 51 s.", "r²SCAN single point with band energies (8 atoms, 810 k-points, bands at 205 k-points, spin-polarised): 14 s on 16 vCPUs (AMD EPYC).", "r²SCAN single point with density of states (8 atoms, 216 k-points, 1,728-point k-mesh for the density of states, spin-polarised): 15 s on 16 vCPUs (AMD EPYC).", "r²SCAN+SOC single point with density of states (8 atoms, 216 k-points, 1,728-point k-mesh for the density of states): 29 s on 16 vCPUs (AMD EPYC).", "Together these used 49 vCPU-minutes."]}}